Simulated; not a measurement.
{"formula": "MnC4N6", "space_group": "Pnnm", "property": "infrared spectrum", "method": {"name": "r²SCAN, from the harmonic vibrations at Γ and the Born charges, with those charges from Berry phases, and with the electronic permittivity in HSE06", "program": "dft", "known_error": "In our tests of r²SCAN on 200 measured infrared and Raman lines of 41 crystals, half of the frequencies were within 1.6% and nine in ten within 7%, soft ones worst, but no intensity was compared with a measurement; none of those tests was on a magnet."}, "notes": ["In our tests HSE06's electronic permittivity was 5% below the measured one in MnO, and 7 to 25% below PBEsol+U's in four oxides.", "By symmetry, the optical modes are 8Ag + 8B1g + 7B2g + 7B3g, seen in Raman spectra alone; 7B1u + 9B2u + 9B3u, seen in infrared spectra alone; and 8Au, seen in neither.", "Only a few kinds of bond are examined in naming a mode's motion, so it may also stretch others.", "The lines are at their harmonic, transverse frequencies. Stability away from Γ wasn't calculated. Intensities are areas, averaged over directions and for a mole of the formula as it's written. A relative one has the largest as 100, and is null where symmetry forbids the line. Brackets give the direction of the field that is absorbed. Only the main shares of the kinetic energy are given.", "The remaining notes are on the crystal's structure and ground state.", "r²SCAN can choose the wrong magnetic order, or give one to a crystal that really has none."], "caution": "The crystal's structure or ground state is in some doubt; see the notes after the results.", "structure": {"cell": {"a": 6.195, "b": 7.284, "c": 7.545}, "sites": [["Mn", "2a", 0, 0, 0], ["C", "8h", 0.2459, 0.3488, 0.1503], ["N", "4g", 0.1812, 0.2807, 0], ["N", "8h", 0.2072, 0.899, 0.2084]], "relaxed_in": "r²SCAN", "starting_structure": "a measured one from the Crystallography Open Database"}, "values": {"infrared_active_lines": 25, "strongest_line_cm-1": 2248, "its_intensity_km_per_mol": 5308, "total_intensity_km_per_mol": 7518, "highest_polar_longitudinal_frequency_cm-1": 2343, "lines": [{"frequency_cm-1": 39, "symmetry": "B3g", "relative_intensity": null, "raman_active": true, "kinetic_energy": "N 74%, C 26%"}, {"frequency_cm-1": 47, "symmetry": "B2g", "relative_intensity": null, "raman_active": true, "kinetic_energy": "N 74%, C 26%"}, {"frequency_cm-1": 51, "symmetry": "Ag", "relative_intensity": null, "raman_active": true, "kinetic_energy": "N 63%, C 37%", "motion": "shifts C₂N₃ groups"}, {"frequency_cm-1": 81, "symmetry": "Au", "relative_intensity": null, "raman_active": false, "kinetic_energy": "N 60%, C 23%, Mn 17%"}, {"frequency_cm-1": 84, "symmetry": "B2u (∥ b)", "relative_intensity": 0, "raman_active": false, "kinetic_energy": "N 51%, Mn 25%, C 23%", "motion": "shifts C₂N₃ groups"}, {"frequency_cm-1": 101, "symmetry": "B1u (∥ c)", "relative_intensity": 0, "raman_active": false, "kinetic_energy": "N 81%, C 19%", "motion": "turns C₂N₃ groups"}, {"frequency_cm-1": 102, "symmetry": "Au", "relative_intensity": null, "raman_active": false, "kinetic_energy": "N 73%, C 23%", "motion": "turns C₂N₃ groups"}, {"frequency_cm-1": 110, "symmetry": "B3u (∥ a)", "relative_intensity": 0, "raman_active": false, "kinetic_energy": "N 49%, Mn 27%, C 23%"}, {"frequency_cm-1": 113, "symmetry": "B1g", "relative_intensity": null, "raman_active": true, "kinetic_energy": "N 78%, C 22%", "motion": "turns C₂N₃ groups"}, {"frequency_cm-1": 117, "symmetry": "B2g", "relative_intensity": null, "raman_active": true, "kinetic_energy": "N 81%, C 19%", "motion": "turns C₂N₃ groups"}, {"frequency_cm-1": 122, "symmetry": "B3g", "relative_intensity": null, "raman_active": true, "kinetic_energy": "N 82%, C 18%", "motion": "turns C₂N₃ groups"}, {"frequency_cm-1": 123, "symmetry": "B2u (∥ b)", "relative_intensity": 0, "raman_active": false, "kinetic_energy": "N 71%, Mn 21%", "motion": "turns C₂N₃ groups"}, {"frequency_cm-1": 123, "symmetry": "B1g", "relative_intensity": null, "raman_active": true, "kinetic_energy": "N 76%, C 24%", "motion": "shifts C₂N₃ groups"}, {"frequency_cm-1": 145, "symmetry": "B3u (∥ a)", "relative_intensity": 0, "raman_active": false, "kinetic_energy": "Mn 57%, N 38%"}, {"frequency_cm-1": 160, "symmetry": "B3u (∥ a)", "relative_intensity": 1, "raman_active": false, "kinetic_energy": "N 86%", "motion": "turns C₂N₃ groups"}, {"frequency_cm-1": 164, "symmetry": "B1u (∥ c)", "relative_intensity": 2, "raman_active": false, "kinetic_energy": "N 51%, Mn 34%"}, {"frequency_cm-1": 164, "symmetry": "B2u (∥ b)", "relative_intensity": 3, "raman_active": false, "kinetic_energy": "Mn 58%, N 37%"}, {"frequency_cm-1": 173, "symmetry": "Ag", "relative_intensity": null, "raman_active": true, "kinetic_energy": "N 79%, C 21%"}, {"frequency_cm-1": 177, "symmetry": "Au", "relative_intensity": null, "raman_active": false, "kinetic_energy": "Mn 53%, N 40%"}, {"frequency_cm-1": 195, "symmetry": "B3g", "relative_intensity": null, "raman_active": true, "kinetic_energy": "N 72%, C 28%"}, {"frequency_cm-1": 196, "symmetry": "B2g", "relative_intensity": null, "raman_active": true, "kinetic_energy": "N 74%, C 26%"}, {"frequency_cm-1": 199, "symmetry": "Ag", "relative_intensity": null, "raman_active": true, "kinetic_energy": "N 76%, C 24%"}, {"frequency_cm-1": 225, "symmetry": "B2u (∥ b)", "relative_intensity": 0, "raman_active": false, "kinetic_energy": "N 49%, Mn 49%"}, {"frequency_cm-1": 226, "symmetry": "B3u (∥ a)", "relative_intensity": 1, "raman_active": false, "kinetic_energy": "Mn 60%, N 34%"}, {"frequency_cm-1": 234, "symmetry": "B3u (∥ a)", "relative_intensity": 0, "raman_active": false, "kinetic_energy": "N 59%, C 25%, Mn 15%", "motion": "bends C₂N₃ groups"}, {"frequency_cm-1": 245, "symmetry": "B1g", "relative_intensity": null, "raman_active": true, "kinetic_energy": "N 77%, C 23%", "motion": "shifts C₂N₃ groups"}, {"frequency_cm-1": 250, "symmetry": "Ag", "relative_intensity": null, "raman_active": true, "kinetic_energy": "N 95%", "motion": "bends C₂N₃ groups"}, {"frequency_cm-1": 252, "symmetry": "B2u (∥ b)", "relative_intensity": 0, "raman_active": false, "kinetic_energy": "N 59%, C 23%, Mn 17%", "motion": "stretches Mn–N"}, {"frequency_cm-1": 262, "symmetry": "B1g", "relative_intensity": null, "raman_active": true, "kinetic_energy": "N 77%, C 23%", "motion": "bends C₂N₃ groups"}, {"frequency_cm-1": 291, "symmetry": "B1u (∥ c)", "relative_intensity": 4, "raman_active": false, "kinetic_energy": "N 49%, Mn 36%", "motion": "stretches Mn–N"}, {"frequency_cm-1": 301, "symmetry": "Au", "relative_intensity": null, "raman_active": false, "kinetic_energy": "N 56%, Mn 25%, C 19%", "motion": "stretches Mn–N"}, {"frequency_cm-1": 505, "symmetry": "B2g", "relative_intensity": null, "raman_active": true, "kinetic_energy": "C 82%, N 18%", "motion": "bends C₂N₃ groups"}, {"frequency_cm-1": 506, "symmetry": "B3g", "relative_intensity": null, "raman_active": true, "kinetic_energy": "C 81%, N 19%", "motion": "bends C₂N₃ groups"}, {"frequency_cm-1": 509, "symmetry": "Au", "relative_intensity": null, "raman_active": false, "kinetic_energy": "C 81%, N 19%", "motion": "bends C₂N₃ groups"}, {"frequency_cm-1": 512, "symmetry": "B1u (∥ c)", "relative_intensity": 1, "raman_active": false, "kinetic_energy": "C 80%, N 20%", "motion": "bends C₂N₃ groups"}, {"frequency_cm-1": 523, "symmetry": "B2u (∥ b)", "relative_intensity": 0, "raman_active": false, "kinetic_energy": "C 60%, N 40%", "motion": "bends C₂N₃ groups"}, {"frequency_cm-1": 524, "symmetry": "B3u (∥ a)", "relative_intensity": 1, "raman_active": false, "kinetic_energy": "C 60%, N 40%", "motion": "bends C₂N₃ groups"}, {"frequency_cm-1": 526, "symmetry": "B3g", "relative_intensity": null, "raman_active": true, "kinetic_energy": "C 81%, N 19%", "motion": "bends C₂N₃ groups"}, {"frequency_cm-1": 527, "symmetry": "Au", "relative_intensity": null, "raman_active": false, "kinetic_energy": "C 81%, N 19%", "motion": "bends C₂N₃ groups"}, {"frequency_cm-1": 527, "symmetry": "B2g", "relative_intensity": null, "raman_active": true, "kinetic_energy": "C 81%, N 19%", "motion": "bends C₂N₃ groups"}, {"frequency_cm-1": 528, "symmetry": "Ag", "relative_intensity": null, "raman_active": true, "kinetic_energy": "C 61%, N 39%", "motion": "bends C₂N₃ groups"}, {"frequency_cm-1": 534, "symmetry": "B1u (∥ c)", "relative_intensity": 0, "raman_active": false, "kinetic_energy": "C 80%, N 20%", "motion": "bends C₂N₃ groups"}, {"frequency_cm-1": 534, "symmetry": "B1g", "relative_intensity": null, "raman_active": true, "kinetic_energy": "C 59%, N 41%", "motion": "bends C₂N₃ groups"}, {"frequency_cm-1": 678, "symmetry": "B2u (∥ b)", "relative_intensity": 0, "raman_active": false, "kinetic_energy": "C 69%, N 30%", "motion": "bends C₂N₃ groups"}, {"frequency_cm-1": 680, "symmetry": "B3u (∥ a)", "relative_intensity": 0, "raman_active": false, "kinetic_energy": "C 69%, N 31%", "motion": "bends C₂N₃ groups"}, {"frequency_cm-1": 682, "symmetry": "Ag", "relative_intensity": null, "raman_active": true, "kinetic_energy": "C 69%, N 31%", "motion": "bends C₂N₃ groups"}, {"frequency_cm-1": 685, "symmetry": "B1g", "relative_intensity": null, "raman_active": true, "kinetic_energy": "C 68%, N 32%", "motion": "bends C₂N₃ groups"}, {"frequency_cm-1": 976, "symmetry": "B3u (∥ a)", "relative_intensity": 0, "raman_active": false, "kinetic_energy": "N 83%, C 17%", "motion": "stretches C–N symmetrically"}, {"frequency_cm-1": 978, "symmetry": "B1g", "relative_intensity": null, "raman_active": true, "kinetic_energy": "N 84%, C 16%", "motion": "stretches C–N symmetrically"}, {"frequency_cm-1": 979, "symmetry": "B2u (∥ b)", "relative_intensity": 1, "raman_active": false, "kinetic_energy": "N 83%, C 17%", "motion": "stretches C–N symmetrically"}, {"frequency_cm-1": 983, "symmetry": "Ag", "relative_intensity": null, "raman_active": true, "kinetic_energy": "N 83%, C 17%", "motion": "stretches C–N symmetrically"}, {"frequency_cm-1": 1381, "symmetry": "B2g", "relative_intensity": null, "raman_active": true, "kinetic_energy": "N 98%", "motion": "stretches C–N antisymmetrically"}, {"frequency_cm-1": 1382, "symmetry": "B1u (∥ c)", "relative_intensity": 9, "raman_active": false, "kinetic_energy": "N 98%", "motion": "stretches C–N antisymmetrically"}, {"frequency_cm-1": 1382, "symmetry": "B3g", "relative_intensity": null, "raman_active": true, "kinetic_energy": "N 98%", "motion": "stretches C–N antisymmetrically"}, {"frequency_cm-1": 1387, "symmetry": "Au", "relative_intensity": null, "raman_active": false, "kinetic_energy": "N 98%", "motion": "stretches C–N antisymmetrically"}, {"frequency_cm-1": 2239, "symmetry": "B3g", "relative_intensity": null, "raman_active": true, "kinetic_energy": "C 64%, N 36%", "motion": "stretches C–N"}, {"frequency_cm-1": 2240, "symmetry": "B2g", "relative_intensity": null, "raman_active": true, "kinetic_energy": "C 64%, N 36%", "motion": "stretches C–N"}, {"frequency_cm-1": 2248, "symmetry": "B1u (∥ c)", "relative_intensity": 100, "raman_active": false, "kinetic_energy": "C 64%, N 36%", "motion": "stretches C–N"}, {"frequency_cm-1": 2284, "symmetry": "Au", "relative_intensity": null, "raman_active": false, "kinetic_energy": "C 65%, N 35%", "motion": "stretches C–N"}, {"frequency_cm-1": 2300, "symmetry": "B3u (∥ a)", "relative_intensity": 6, "raman_active": false, "kinetic_energy": "C 66%, N 34%", "motion": "stretches C–N"}, {"frequency_cm-1": 2303, "symmetry": "Ag", "relative_intensity": null, "raman_active": true, "kinetic_energy": "C 66%, N 34%", "motion": "stretches C–N"}, {"frequency_cm-1": 2305, "symmetry": "B2u (∥ b)", "relative_intensity": 9, "raman_active": false, "kinetic_energy": "C 66%, N 34%", "motion": "stretches C–N"}, {"frequency_cm-1": 2325, "symmetry": "B1g", "relative_intensity": null, "raman_active": true, "kinetic_energy": "C 66%, N 34%", "motion": "stretches C–N"}]}, "ground_state": {"method": "r²SCAN", "program": "dft", "energy_above_hull_meV_per_atom": 301, "magnetic_order": "antiferromagnetic"}, "notes_on_the_results": {"notes": ["The Born charges, as means over directions and each element's atoms, are 2.72 for Mn, 1.27 for C and −1.30 for N. A line's dipole needn't follow from the mean Born charges, since their principal values run from 2.31 to 3.31 for Mn, from 0.15 to 3.33 for C and from −3.43 to −0.25 for N.", "The remaining notes are on the crystal's structure and ground state.", "Without a U, the gap in r²SCAN of a compound with moments on an open d shell can be several times too narrow."]}, "run_times": {"this_property": ["r²SCAN finite-difference Γ-point phonons with their ground state (22 atoms, 48 k-points, spin-polarised): 8.9 min on 16 vCPUs (Intel Xeon).", "r²SCAN single point with Berry-phase polarisation, 19 runs (22 atoms, 80 k-points, spin-polarised): 16 to 42 s each on 16 vCPUs (Intel Xeon), summing to 9.0 min.", "HSE06 single point (22 atoms, 3×3×3 k-mesh, spin-polarised): 61 s on 16 vCPUs (Intel Xeon).", "HSE06 DFPT permittivity and Born charges with their ground state (22 atoms, 3×3×3 k-mesh, further k-points of its own for the field's response, spin-polarised): 6.1 min on 32 vCPUs (Intel Xeon).", "Together these used 8.3 vCPU-hours."]}}